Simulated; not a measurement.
{"material": "amorphous Sm₀.₆Ga₀.₄O₁.₅ on 4H-SiC", "family": "amorphous insulators on GaN and silicon carbide", "design": {"channel": "4H-SiC", "host": "Sm", "guest": "Ga", "share": 0.4, "nitrogen": 0}, "what": "one cell of amorphous Sm₀.₆Ga₀.₄O₁.₅", "formula": "Ga17Sm25O63", "method": "Quenched from the melt with the learned potential PET-MAD, which also gave the vibrations, and relaxed with its cell in r²SCAN (our DFT code). The gap with vibrations is from one snapshot, so its difference from the gap at rest is noisy. A gap is at Γ. It passes over one filled level for every 20 anions, and up to as many empty ones that are spread over fewer than ten atoms. The optical permittivity is from r²SCAN in VASP.", "check_against_measurements": {"summary": "Barriers for holes were compared with 18 photoemission values from three groups, mostly of simple oxides on GaN. A change of insulator within one group's values was 0.63 eV off, against 1.03 eV for predicting no change, but among the metal oxides alone it was hardly better than predicting no change. Barriers for electrons failed the same check (1.6 eV off, no better than no change), and oxynitrides, the interface's own dipole and the other properties are unchecked.", "properties": {"barrier for holes": {"bar": "missed, with an error in a change of 0.63 eV, where 0.5 was allowed and predicting no change gives 1.03", "least_change_taken_as_resolved": "0.65 eV"}}, "failed": {"barrier for electrons": "an error in a change of 1.63 eV, against a bar of 0.50 and 1.60 for predicting no change"}}, "known_limit": "Against 12 measured cases on GaN and SiC, ten of this method's conduction edges were within about 0.8 eV, as often high as low. MgO's was about 3 eV too low, and that of an oxide of Al and Ti 1.5 eV too high. So a change in the barrier for electrons between insulators was no better than predicting none. Where our DFT code holds a lanthanide's 4f shell in the core, it uses pslibrary's PAW files with an added f projector. That projector was set by agreement with VASP, so a repeat in VASP isn't wholly independent.", "caveats": ["The learned potential treated Sm as Y. DFT has Sm with its 4f shell in the core, so the edges leave out any 4f levels.", "By our own rule, a cell is partly crystallised if its cations' strongest Bragg peak is over half a perfect crystal's. Glassy ones have 0.15 to 0.4 of it, and some lie between.", "The hybrid's gaps of these glasses can miss those of real films by about 2 eV either way. Silica's is 9.9 eV against a measured 8.9 (Afanas'ev and Stesmans, 2000), and MgO's barriers on GaN are 2.3 eV for holes and 0.1 for electrons, against a measured 1.2 and 2.8 (Supardan and colleagues, 2019)."], "quench_ps": 13.8, "partly_crystallised": false, "density_g_cm3": 6.3, "optical_permittivity_zz": 3.686, "gap_ev": {"r2scan": 3.431, "hse06": 4.474, "dielectric_dependent_pbe0": 5.406, "dielectric_dependent_pbe0_with_vibrations": 5.303}, "cations": {"Ga": {"anions_around": 4.059, "median_bond_angstrom": 1.868}, "Sm": {"anions_around": 6.32, "median_bond_angstrom": 2.364}}, "largest_force_left_ev_angstrom": 0.024, "structure_from_learned_potential": {"lattice_angstrom": [[11.431, 0.0, 0.0], [0.0, 11.431, 0.0], [0.0, 0.0, 11.431]], "sites_fractional": [["Sm", 0.5826, 0.3229, 0.1566], ["O", 0.9237, 0.543, 0.7092], ["Sm", 0.3354, 0.6027, 0.1583], ["Sm", 0.494, 0.577, 0.5837], ["Ga", 0.6672, 0.5184, 0.3769], ["Sm", 0.2566, 0.8634, 0.2917], ["O", 0.8123, 0.7776, 0.7996], ["Sm", 0.1623, 0.7925, 0.9667], ["Sm", 0.0901, 0.8218, 0.6234], ["O", 0.3733, 0.9586, 0.4145], ["Sm", 0.4399, 0.2941, 0.4489], ["O", 0.3354, 0.2674, 0.0902], ["O", 0.9195, 0.8409, 0.5689], ["O", 0.9294, 0.3202, 0.1849], ["O", 0.9506, 0.7571, 0.034], ["O", 0.3976, 0.639, 0.7449], ["O", 0.4056, 0.4057, 0.8273], ["Ga", 0.8968, 0.6057, 0.068], ["O", 0.1847, 0.4699, 0.1351], ["O", 0.2347, 0.234, 0.8708], ["Sm", 0.4561, 0.9076, 0.0713], ["Sm", 0.9382, 0.1181, 0.1527], ["O", 0.8858, 0.8001, 0.2926], ["Ga", 0.0735, 0.5844, 0.7475], ["Ga", 0.8672, 0.4349, 0.2763], ["O", 0.7428, 0.255, 0.057], ["Sm", 0.6785, 0.1027, 0.4351], ["O", 0.1257, 0.2021, 0.1845], ["O", 0.1769, 0.4814, 0.816], ["O", 0.8218, 0.4857, 0.4255], ["O", 0.5898, 0.2267, 0.5544], ["O", 0.5416, 0.3046, 0.971], ["Sm", 0.2519, 0.3383, 0.6945], ["O", 0.0968, 0.981, 0.9249], ["Ga", 0.8719, 0.3366, 0.0279], ["O", 0.0348, 0.9666, 0.2198], ["Sm", 0.9684, 0.4454, 0.5488], ["Sm", 0.7068, 0.7658, 0.2616], ["Ga", 0.2535, 0.5902, 0.494], ["O", 0.5571, 0.2173, 0.3156], ["O", 0.6578, 0.524, 0.8954], ["O", 0.2211, 0.5996, 0.3361], ["Ga", 0.3908, 0.2541, 0.9357], ["Ga", 0.5745, 0.3971, 0.8377], ["O", 0.6542, 0.885, 0.1209], ["Ga", 0.0014, 0.8132, 0.1812], ["O", 0.8392, 0.0555, 0.523], ["O", 0.6363, 0.9619, 0.831], ["Ga", 0.1042, 0.5175, 0.262], ["O", 0.5373, 0.4529, 0.4341], ["O", 0.3322, 0.8825, 0.9204], ["O", 0.6244, 0.6729, 0.4037], ["O", 0.6251, 0.9326, 0.3418], ["Sm", 0.4758, 0.8094, 0.7887], ["Sm", 0.9521, 0.9496, 0.4052], ["O", 0.6123, 0.9811, 0.5757], ["O", 0.1375, 0.8898, 0.449], ["O", 0.5603, 0.7512, 0.9552], ["Sm", 0.9727, 0.155, 0.62], ["Sm", 0.7746, 0.9219, 0.672], ["Sm", 0.2465, 0.0531, 0.5128], ["O", 0.0852, 0.3127, 0.6201], ["O", 0.3527, 0.1938, 0.6071], ["O", 0.5585, 0.0917, 0.1], ["Sm", 0.2574, 0.0346, 0.8221], ["Ga", 0.695, 0.3158, 0.6377], ["O", 0.1159, 0.6071, 0.5809], ["O", 0.1517, 0.7542, 0.1613], ["O", 0.63, 0.4601, 0.6767], ["O", 0.9262, 0.4769, 0.9789], ["O", 0.0605, 0.3993, 0.37], ["Sm", 0.5095, 0.0982, 0.6878], ["O", 0.1056, 0.7312, 0.7967], ["Ga", 0.6003, 0.6079, 0.0217], ["Ga", 0.2876, 0.1542, 0.1955], ["O", 0.644, 0.2518, 0.7791], ["Ga", 0.9605, 0.0599, 0.9015], ["O", 0.062, 0.1308, 0.4363], ["Ga", 0.1181, 0.2494, 0.3441], ["O", 0.2812, 0.212, 0.3537], ["O", 0.1314, 0.0193, 0.6675], ["O", 0.3116, 0.0029, 0.166], ["Sm", 0.7484, 0.6149, 0.7434], ["O", 0.3278, 0.4534, 0.5509], ["O", 0.7105, 0.4532, 0.2324], ["Sm", 0.1441, 0.3236, 0.0242], ["O", 0.845, 0.3033, 0.5969], ["O", 0.4408, 0.1145, 0.8698], ["O", 0.9536, 0.566, 0.219], ["O", 0.7437, 0.6624, 0.088], ["Sm", 0.6538, 0.131, 0.9351], ["O", 0.4054, 0.7769, 0.2001], ["O", 0.2914, 0.6391, 0.9794], ["Ga", 0.6579, 0.0238, 0.2038], ["O", 0.3709, 0.7027, 0.4989], ["O", 0.6043, 0.7301, 0.6533], ["Ga", 0.3227, 0.5521, 0.852], ["O", 0.9802, 0.2181, 0.9714], ["O", 0.3813, 0.9502, 0.6807], ["O", 0.8821, 0.0636, 0.7648], ["Sm", 0.7574, 0.8421, 0.9643], ["O", 0.8403, 0.0187, 0.007], ["O", 0.5045, 0.5203, 0.1153], ["Sm", 0.508, 0.8468, 0.479], ["O", 0.7944, 0.0799, 0.2711]]}, "structure_after_r2scan": {"lattice_angstrom": [[11.402, 0.366, -0.132], [0.366, 11.536, 0.238], [-0.132, 0.238, 11.946]], "sites_fractional": [["Sm", 0.5749, 0.3268, 0.15], ["O", 0.9216, 0.5364, 0.7075], ["Sm", 0.3284, 0.6073, 0.1566], ["Sm", 0.4667, 0.5642, 0.6099], ["Ga", 0.6563, 0.5144, 0.3843], ["Sm", 0.2607, 0.8751, 0.2871], ["O", 0.8087, 0.7655, 0.7994], ["Sm", 0.152, 0.7944, 0.9613], ["Sm", 0.1444, 0.8114, 0.6245], ["O", 0.3845, 0.9585, 0.4134], ["Sm", 0.4367, 0.3016, 0.4529], ["O", 0.3414, 0.2697, 0.099], ["O", 0.9555, 0.8418, 0.5795], ["O", 0.9078, 0.3142, 0.1899], ["O", 0.9516, 0.7541, 0.045], ["O", 0.3373, 0.6806, 0.7332], ["O", 0.4124, 0.4546, 0.7816], ["Ga", 0.9051, 0.6016, 0.0692], ["O", 0.1763, 0.4731, 0.1394], ["O", 0.2487, 0.2426, 0.8772], ["Sm", 0.4568, 0.9156, 0.065], ["Sm", 0.9496, 0.1127, 0.1554], ["O", 0.9031, 0.7942, 0.2944], ["Ga", 0.0612, 0.5909, 0.7434], ["Ga", 0.856, 0.432, 0.2777], ["O", 0.731, 0.2843, 0.034], ["Sm", 0.6742, 0.0951, 0.4282], ["O", 0.1258, 0.211, 0.1859], ["O", 0.1681, 0.4846, 0.8216], ["O", 0.8174, 0.4808, 0.4202], ["O", 0.5975, 0.22, 0.5574], ["O", 0.5163, 0.3104, 0.9578], ["Sm", 0.255, 0.3444, 0.6964], ["O", 0.094, 0.9926, 0.9264], ["Ga", 0.8702, 0.3413, 0.0346], ["O", 0.0541, 0.953, 0.2233], ["Sm", 0.9663, 0.4476, 0.5474], ["Sm", 0.7245, 0.7446, 0.2533], ["Ga", 0.2409, 0.5899, 0.4841], ["O", 0.5517, 0.233, 0.3183], ["O", 0.6448, 0.5184, 0.8943], ["O", 0.2065, 0.5913, 0.3346], ["Ga", 0.3908, 0.2221, 0.9604], ["Ga", 0.5651, 0.3968, 0.8335], ["O", 0.662, 0.882, 0.1186], ["Ga", 0.0115, 0.8056, 0.1852], ["O", 0.8424, 0.0542, 0.5215], ["O", 0.6525, 0.9692, 0.8265], ["Ga", 0.0972, 0.5093, 0.2636], ["O", 0.5323, 0.4628, 0.4539], ["O", 0.324, 0.8803, 0.9185], ["O", 0.6296, 0.6734, 0.3951], ["O", 0.6395, 0.9212, 0.3366], ["Sm", 0.4666, 0.807, 0.7886], ["Sm", 0.9626, 0.9413, 0.4108], ["O", 0.6213, 0.9671, 0.5746], ["O", 0.1552, 0.8956, 0.4511], ["O", 0.5638, 0.7548, 0.9545], ["Sm", 0.9772, 0.1509, 0.6151], ["Sm", 0.7996, 0.9216, 0.6749], ["Sm", 0.2585, 0.0581, 0.5141], ["O", 0.0909, 0.3048, 0.6164], ["O", 0.3598, 0.1977, 0.6139], ["O", 0.5731, 0.1035, 0.109], ["Sm", 0.2528, 0.0419, 0.8223], ["Ga", 0.6923, 0.3084, 0.6429], ["O", 0.1143, 0.6023, 0.5849], ["O", 0.1625, 0.7513, 0.1551], ["O", 0.6314, 0.4529, 0.6818], ["O", 0.9445, 0.4719, 0.9909], ["O", 0.0507, 0.3946, 0.3652], ["Sm", 0.525, 0.0888, 0.6939], ["O", 0.0894, 0.7298, 0.7984], ["Ga", 0.6002, 0.6049, 0.0159], ["Ga", 0.2899, 0.1652, 0.2045], ["O", 0.6325, 0.2489, 0.7792], ["Ga", 0.9546, 0.0761, 0.9046], ["O", 0.0596, 0.1308, 0.4285], ["Ga", 0.1124, 0.2472, 0.3392], ["O", 0.2791, 0.2133, 0.3556], ["O", 0.1398, 0.0166, 0.666], ["O", 0.3192, 0.0175, 0.1667], ["Sm", 0.7407, 0.6037, 0.7485], ["O", 0.3144, 0.4503, 0.5428], ["O", 0.6948, 0.4575, 0.2427], ["Sm", 0.1387, 0.348, 0.0111], ["O", 0.8433, 0.3082, 0.6068], ["O", 0.4481, 0.088, 0.8967], ["O", 0.9411, 0.5602, 0.2197], ["O", 0.7472, 0.6505, 0.0741], ["Sm", 0.6608, 0.1326, 0.94], ["O", 0.4068, 0.7793, 0.1908], ["O", 0.2879, 0.6327, 0.974], ["Ga", 0.6704, 0.011, 0.2036], ["O", 0.3512, 0.7012, 0.4952], ["O", 0.5827, 0.7128, 0.6558], ["Ga", 0.3051, 0.5693, 0.8401], ["O", 0.9785, 0.2246, 0.9764], ["O", 0.3807, 0.9579, 0.684], ["O", 0.8861, 0.0711, 0.7675], ["Sm", 0.7608, 0.8399, 0.9589], ["O", 0.8431, 0.0261, 0.0067], ["O", 0.5045, 0.5243, 0.1058], ["Sm", 0.5241, 0.8293, 0.4761], ["O", 0.8012, 0.0713, 0.2684]]}, "run_times": ["r²SCAN and HSE06 on the channel's crystal in our DFT code (8 atoms): 8 s on 16 vCPUs (Intel Xeon).", "melt, quench and vibrations of the glass with PET-MAD, 6 runs (105 atoms): 1,373 to 2,282 s each on 4 vCPUs (AMD EPYC).", "r²SCAN relaxation of the glass in our DFT code, 6 runs (105 atoms): 150 to 548 s each on 16 vCPUs (AMD EPYC, Intel Xeon).", "levels of the glass in our DFT code, once with HSE06 and twice with dielectric-dependent PBE0, 6 runs (105 atoms): 307 to 929 s each on 16 vCPUs (AMD EPYC, Intel Xeon).", "melt and quench of the insulator on the channel with PET-MAD, 10 runs (280 atoms): 977 to 1,417 s each on 16 vCPUs (AMD EPYC, Intel Xeon).", "r²SCAN relaxation of the stack in our DFT code, 10 runs (376 atoms): 235 to 572 s each on 16 vCPUs (AMD EPYC, Intel Xeon)."]}